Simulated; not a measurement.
{"formula": "Mg6AuIn3", "space_group": "P2_1/m", "property": "Mössbauer parameters", "of": {"nucleus": "197Au"}, "method": {"name": "r²SCAN", "program": "dft", "known_error": "Those of linear gold(I) were 11 to 38% too small, and those of square-planar gold(III) up to 1.9 mm/s off, most of all where the measured one is near zero."}, "notes": ["Spin–orbit coupling is left out, which can move the gradients at and beside Au and In. In our tests it moved some heavy elements' by next to nothing, and Bi's in Bi₂Se₃ by over half.", "The line was fitted to shifts from −1.47 to +2.45 mm/s, so one outside that range may be further off."], "structure": {"cell": {"a": 9.638, "b": 4.46, "c": 10.035, "beta": 93.2}, "sites": [["Mg", "2e", 0.0483, 0.25, 0.4024], ["Mg", "2e", 0.295, 0.25, 0.0105], ["Mg", "2e", 0.3477, 0.25, 0.3069], ["Mg", "2e", 0.4482, 0.25, 0.6094], ["Mg", "2e", 0.6146, 0.25, 0.165], ["Mg", "2e", 0.847, 0.25, 0.8017], ["Au", "2e", 0.5703, 0.25, 0.8662], ["In", "2e", 0.157, 0.25, 0.7135], ["In", "2e", 0.7441, 0.25, 0.4949], ["In", "2e", 0.9491, 0.25, 0.0977]], "relaxed_in": "r²SCAN", "starting_structure": "a calculated one from the Alexandria database"}, "values": {"sites": {"Au": {"isomer_shift_mm_per_s": null, "quadrupole_splitting_mm_per_s": 0.74, "Vzz_1e21_V_per_m2": 6.87, "asymmetry": 0.29, "Vzz_axis": "at 61° to its shortest bond (to Mg)"}}}, "ground_state": {"method": "r²SCAN", "program": "dft", "energy_above_hull_meV_per_atom": 36, "magnetic_order": "none"}, "notes_on_the_results": {"notes": ["The parameters are for atoms at rest. Velocities are for the γ ray of 77.3 keV. The splitting has the sign of eQVzz, for the ground level's tabulated quadrupole moment Q of +547 mb (Stone, IAEA, INDC(NDS)-0833, 2021).", "At Au the isomer shift comes out as +5.43 mm/s.", "At Au, a coarser mesh of k-points changes the quadrupole splitting by 0.04 mm/s.", "By Löwdin's projections in the DFT code, Au's d orbitals hold 9.81 electrons, and dxy + dx²−y² − (dxz + dyz)/2 − dz² is −0.01, with z along the axis of Vzz. These counts move charge from anions to cations, so they compare only between sites with like neighbours, and to about 0.03 electron. A positive imbalance makes Vzz more positive, but uneven p orbitals, which aren't counted, often outweigh it.", "The isomer shift is against a source in Pt, from the density at the nucleus by a straight line that is fitted to the measured shifts of 12 sites. It misses those by nearly a fifth of their range, so the shift isn't given as a value."]}, "run_times": {"this_property": ["r²SCAN single point with electric field gradients (20 atoms, 450 k-points): 92 s on 16 vCPUs (Intel Xeon).", "r²SCAN single point with electric field gradients on a coarser k-mesh as a check (20 atoms, 210 k-points): 2.8 min on 4 vCPUs (Intel Xeon).", "r²SCAN single point (20 atoms, 210 k-points): 32 s on 16 vCPUs (AMD EPYC).", "Together these used 44 vCPU-minutes."]}}